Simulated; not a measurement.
{"formula": "Mg2InPN4", "space_group": "Pmn2_1", "property": "doping limits", "method": {"name": "r²SCAN supercells of the charged native defects, at one k-point, corrected for their size, and set against HSE06's band edges", "program": "VASP 6.6.1, with our DFT code for the band edges and the permittivity, and pydefect 0.10.1 for the correction", "known_error": "Where two crystals' limits differed by 0.75 eV or more, the one with the lower value had reached the higher measured carrier density in 26 of 26 p-type pairs, mostly against three oxides, and 36 of 47 n-type ones, and in wide gaps the limits can be too hopeful by 0.7 eV or more."}, "notes": ["The limits are from vacancies of Mg, In, P and N; the vacancy of a whole PN₄ ion; interstitial Mg, In, P and N; the antisites N on Mg, N on In, Mg on N, P on Mg, P on In, In on N, In on Mg, Mg on P, Mg on In and In on P. Net charges are in brackets, with any spin. With its electrons paired, each is taken at its usual charges, or, if it has none, at growing charges of both signs, up to one that is too great for it, and beyond 4 only as far as its ions' full charges lead. Unpaired electrons are tried where one of those states has a level for them. A listed state needn't be the defect's stable one anywhere in the gap, and at a high charge may include carriers that the host traps beside it. No molecular ion was calculated as an interstitial. The supercell has 64 atoms, and its images lie 10.0 Å apart. There, at one mean-value k-point, away from Γ, VASP relaxed 168 defect structures with PBEsol, and then, with r²SCAN, each defect's best at each charge that it held. A relaxation stops, often at its first step in the second functional, once it is predicted to gain under 4 meV more in the first or 8 meV in the second, and that gain is counted. One that runs out of steps may have up to 50 meV left. The size correction (after Kumagai and Oba) uses a static permittivity of 7.8 to 9.9 by axis.", "A limit is the Fermi level at which the first of these native defects costs nothing, and says nothing of whether a dopant dissolves or is shallow.", "The remaining notes are on the crystal's structure and ground state.", "The gap in r²SCAN is typically 20 to 30% too narrow, by our tests."], "caution": "Some of these results are doubtful; see the notes after them.", "values": {"host_band_gap_eV": 3.22, "p_type_limit_above_valence_band_eV": 1.07, "n_type_limit_below_conduction_band_eV": 0.27, "growth_for_these_limits": "the one that needs the least gas"}, "structure": {"cell": {"a": 6.433, "b": 5.662, "c": 5.23}, "sites": [["Mg", "4b", 0.2472, 0.169, 0], ["In", "2a", 0, 0.3522, 0.4981], ["P", "2a", 0, 0.676, 0.9925], ["N", "2a", 0, 0.3938, 0.0828], ["N", "2a", 0, 0.6898, 0.6775], ["N", "4b", 0.2078, 0.8188, 0.1046]], "relaxed_in": "r²SCAN", "starting_structure": "a calculated one from the Alexandria database"}, "ground_state": {"method": "r²SCAN", "program": "our DFT code", "energy_above_hull_meV_per_atom": 8, "magnetic_order": "none"}, "notes_on_the_results": {"notes": ["Aligned by the mean electrostatic potential, HSE06's valence-band top lies 0.65 eV below r²SCAN's, and its conduction-band bottom 0.19 eV above r²SCAN's, whose gap is 2.38 eV with the supercell's settings. The chemical potentials are bounded by the crystal's competing phases, calculated in our DFT code with r²SCAN at 0 K, and by N₂ at 1000 K and 1 bar, with free energies from CODATA and the NIST-JANAF tables. Any lower form of its own formula is ignored. These energies put the crystal 8 meV per atom above its competing phases of other formulas, which is within the functional's error, so it is taken as level with them, which narrows the chemical potentials' range or fixes them.", "p-type limit: 1.07 eV, counted from the valence-band top into the gap. With the Fermi level there, In on Mg (+) costs nothing. This is with chemical potentials, counted from the elements at 0 K, of −1.40 eV for Mg, 0.00 eV for In, −3.34 eV for P and −0.20 eV for N, in equilibrium with elemental In, solid InN from the Materials Project, solid Mg₂PN₃ from the Materials Project and solid Mg₃N₂ from the Materials Project. By these energies the crystal can't form from N₂ at 1000 K and 1 bar (−1.03 eV for N), so the growth that needs the least of that gas is taken, whether or not it is the best. For p-type doping it is usually the worst.", "In that growth, with the Fermi level at the valence-band top, the formation energies, in the order in which the donors would pin it, are −1.07 eV for In on Mg (+), −0.18 eV for the N vacancy (3+), 0.09 eV for P on Mg (3+), 0.18 eV for In on N (4+), 0.24 eV for the N vacancy (2+, spin 1/2), 0.26 eV for interstitial Mg (2+), 0.68 eV for Mg on N (3+), 0.62 eV for P on In (2+), 1.41 eV for Mg on N (4+, spin 1/2), 2.18 eV for Mg on N (5+), 1.32 eV for In on N (3+, spin 1/2), 1.56 eV for interstitial In (3+), 2.84 eV for interstitial P (5+), 3.81 eV for the PN₄ vacancy (6+, spin 1/2), 1.96 eV for interstitial N (3+), 0.67 eV for the N vacancy (+), 4.89 eV for the PN₄ vacancy (7+), 1.59 eV for interstitial N (2+, spin 1/2), 4.26 eV for interstitial P (4+, spin 1/2), 4.79 eV for N on Mg (4+, spin 1/2), 2.44 eV for Mg on N (2+, spin 1/2), 2.73 eV for In on N (2+), 4.52 eV for N on In (3+, spin 1/2), 4.57 eV for N on Mg (3+), 3.46 eV for interstitial In (2+, spin 1/2), 2.13 eV for interstitial N (+), 4.89 eV for N on In (2+), 2.47 eV for P on In (+, spin 1/2), 4.96 eV for N on Mg (2+, spin 1/2), 4.67 eV for Mg on N (+), 4.87 eV for interstitial In (+), 4.93 eV for N on Mg (+), 5.16 eV for In on N (+, spin 1/2) and 5.87 eV for N on In (+, spin 1/2). Where a defect costs more at a greater charge, by these energies it never takes that charge with the Fermi level in the gap. In on Mg (+) has 4 N at 2.09 to 2.14 Å, where Mg had 4 N at 2.04 to 2.09 Å.", "n-type limit: 0.27 eV, counted from the conduction-band bottom into the gap. With the Fermi level there, Mg on In (−) costs nothing. This is with chemical potentials, counted from the elements at 0 K, of −2.38 eV for Mg, 0.00 eV for In, −1.39 eV for P and −0.20 eV for N, in equilibrium with elemental In, solid InN from the Materials Project, solid Mg₂PN₃ from the Materials Project and solid MgP₂N₄ from our own calculations. By these energies the crystal can't form from N₂ at 1000 K and 1 bar (−1.03 eV for N), so the growth that needs the least of that gas is taken, whether or not it is the best. For p-type doping it is usually the worst. The limit depends on how stable solid MgP₂N₄ really is, for which only a predicted structure was used.", "In that growth, with the Fermi level at the conduction-band bottom, the formation energies, in the order in which the acceptors would pin it, are −0.27 eV for Mg on In (−), 0.69 eV for the Mg vacancy (2−), 1.34 eV for the In vacancy (3−), 2.35 eV for the In vacancy (2−, spin 1/2), 2.81 eV for In on P (2−), 4.22 eV for Mg on P (3−), 7.37 eV for the P vacancy (5−), 6.45 eV for N on Mg (4−, spin 1/2), 4.92 eV for the N vacancy (3−), 8.25 eV for N on Mg (5−), 6.68 eV for the P vacancy (4−, spin 1/2), 5.08 eV for N on Mg (3−), 5.40 eV for interstitial N (3−), 3.80 eV for the N vacancy (2−, spin 1/2), 4.37 eV for N on Mg (2−, spin 1/2), 4.55 eV for N on In (2−), 9.25 eV for In on N (4−), 4.64 eV for interstitial N (2−, spin 1/2), 2.51 eV for interstitial N (−), 5.06 eV for Mg on P (2−, spin 1/2), 8.20 eV for In on N (3−, spin 1/2), 2.92 eV for the Mg vacancy (−, spin 1/2), 2.96 eV for the N vacancy (−), 10.42 eV for Mg on N (3−), 8.03 eV for In on N (2−), 4.36 eV for In on P (−, spin 1/2), 4.66 eV for N on In (−, spin 1/2), 9.78 eV for Mg on N (2−, spin 1/2), 5.07 eV for N on Mg (−), 8.38 eV for In on N (−, spin 1/2) and 9.28 eV for Mg on N (−). Where a defect costs more at a greater charge, by these energies it never takes that charge with the Fermi level in the gap. Mg on In (−) has 4 N at 2.06 to 2.15 Å, where In had 4 N at 2.13 to 2.19 Å.", "HSE06 often falls short in a gap this wide. DD-RSH-CAM, a hybrid whose exact exchange follows the crystal's screening in r²SCAN, puts the band edges 3.9 eV apart, by our DFT code and without spin–orbit coupling. With its edges in place of HSE06's, the same defects would give a p-type limit of 1.60 eV and an n-type limit of 0.43 eV. In our tests on four oxides and nitrides, published n-type limits lay within about 0.2 eV of DD-RSH-CAM's, and three p-type ones between the two hybrids'.", "N on In (4+), In on N (6+) and In on N (5+) are left out, since each doesn't hold that charge here, and takes electrons from the valence band or from distant atoms. N on In (4−), N on In (3−), In on Mg (−), In on P (4−) and In on P (3−) are left out, since each doesn't hold that charge here, and gives electrons to the conduction band or to distant atoms. Whether a defect holds a charge was tested only in PBEsol or r²SCAN, so a state that is left out might be held with the Fermi level between r²SCAN's band edge and HSE06's. A hole or an electron in a wide orbital that is made of a band's own states is taken to move with that band's edge from r²SCAN to HSE06. The formation energies above include that change, which is 0.65 eV for the Mg vacancy (−, spin 1/2)."]}, "run_times": {"this_property": ["Our DFT code, r²SCAN single point (16 atoms, 48 k-points): 7 s on 4 vCPUs (Intel Xeon 6975P-C).", "Our DFT code, HSE06 single point with band energies (16 atoms, 54 k-points, bands at 2 k-points): 54 s on 16 vCPUs (AMD EPYC).", "Our DFT code, r²SCAN single point with band energies (16 atoms, 108 k-points, bands at 4 k-points): 18 s on 4 vCPUs (AMD EPYC).", "Our DFT code, r²SCAN DFPT Γ-point phonons, permittivity and Born charges with their ground state (16 atoms, 96 k-points, further k-points of its own for the field's response): 52 s on 16 vCPUs (AMD EPYC).", "pydefect, finite-size charge corrections, 236 runs: 2 to 3 s each on 4 vCPUs, summing to 8.8 min.", "Our DFT code, r²SCAN DFPT permittivity and Born charges with their ground state (16 atoms, 96 k-points, further k-points of its own for the field's response): 29 s on 16 vCPUs (AMD EPYC).", "Our DFT code, RPA@r²SCAN dielectric matrix at one q-point with its ground state (16 atoms, 2 k-points, 795 empty bands, 150 eV screening cutoff): 15 s on 16 vCPUs (AMD EPYC).", "Our DFT code, DD-RSH-CAM single point (16 atoms, 54 k-points): 44 s on 16 vCPUs (AMD EPYC).", "Our DFT code, DD-RSH-CAM's screened stand-in single point with band energies (16 atoms, 54 k-points, bands at 2 k-points): 72 s on 16 vCPUs (AMD EPYC).", "Its runs, timed or not, include those on the perfect crystal, and any on an element, but not those behind its hull of competing phases."]}}